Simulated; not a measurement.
{"formula": "RbK2TlBr6", "space_group": "R3", "property": "relaxed structure and formation energy", "method": {"name": "r²SCAN+rVV10", "program": "dft"}, "notes": ["A learned potential took the relaxation's first steps, and DFT finished it. No distortion of lower symmetry was looked for, except any that an order of spins or orbitals brings, so the crystal may be unstable against one.", "The values with spin–orbit coupling rest on a further run, with no atom moved. All the others leave it out.", "The hull is built from a list of measured and predicted phases of these elements, in the same method. Most of those were relaxed by a learned potential and then loosely by DFT, which in a few left the potential's cell as it was.", "Without spin–orbit coupling, which lowers free atoms of Tl, Pb, Bi and Po, the cohesive energy is too high.", "A label such as K1 counts that element's sites, in the structure's order.", "The formation energy is relative to bcc Rb, bcc K, hcp Tl and solid Br₂.", "The gap of a halide in r²SCAN+rVV10 is typically 25 to 35% too narrow, by our tests."], "structure": {"cell": {"a": 8.068, "c": 20.17}, "sites": [["Rb", "3a", 0, 0, 0], ["K", "3a", 0, 0, 0.2065], ["K", "3a", 0, 0, 0.7217], ["Tl", "3a", 0, 0, 0.5123], ["Br", "9b", 0.0045, 0.7302, 0.5966], ["Br", "9b", 0.0675, 0.3626, 0.104]], "relaxed_in": "r²SCAN+rVV10", "before_relaxation": {"source": "a calculated one from the Alexandria database", "space_group": "R3", "cell": {"a": 8.181, "c": 21.241}, "sites": [["Rb", "3a", 0, 0, 0], ["K", "3a", 0, 0, 0.2044], ["K", "3a", 0, 0, 0.7162], ["Tl", "3a", 0, 0, 0.5121], ["Br", "9b", 0.0054, 0.7307, 0.5941], ["Br", "9b", 0.0635, 0.363, 0.1067]]}}, "values": {"formation_energy_eV_per_atom": -1.404, "energy_above_hull_meV_per_atom": 45, "cohesive_energy_eV_per_atom": 2.8, "band_gap_eV": 2.23, "gap_is_direct": false, "least_direct_gap_eV": 2.3, "density_g_per_cm3": 3.71, "volume_Å3_per_atom": 37.9, "magnetic_order": "none", "formation_energy_with_spin_orbit_eV_per_atom": -1.394, "band_gap_with_spin_orbit_eV": 2.14, "least_direct_gap_with_spin_orbit_eV": 2.2, "dimensions_of_bonding": 3, "is_polar": true, "nearest_neighbours_Å": {"Tl–Br": 2.76, "K–Br": 3.2, "Rb–Br": 3.26}, "neighbours": {"Rb": "6 Br (3 at 3.26 and 3 at 3.42 Å) [RbBr₆ octahedron, angles 84 to 103°]", "K1": "6 Br (3 at 3.20 and 3 at 3.40 Å)", "K2": "6 Br (3 at 3.27 and 3 at 3.35 Å)", "Tl": "6 Br (3 at 2.76 and 3 at 2.78 Å) [TlBr₆ octahedron, angles 86 to 94°]", "Br1": "1 Tl at 2.78 Å, 2 K at 3.20 and 3.35 Å and 1 Rb at 3.26 Å", "Br2": "1 Tl at 2.76 Å, 2 K at 3.27 and 3.40 Å and 1 Rb at 3.42 Å"}, "lowest_mixture_of_other_formulas": [{"formula": "KTlBr4", "space_group": "Pnna", "share_of_atoms": 0.4, "formation_energy_eV_per_atom": -1.072, "structure_is_from": "the Materials Project"}, {"formula": "Rb3TlBr6", "space_group": "Pnma", "share_of_atoms": 0.333, "formation_energy_eV_per_atom": -1.476, "structure_is_by_analogy": true}, {"formula": "KBr", "space_group": "Fm-3m", "share_of_atoms": 0.267, "formation_energy_eV_per_atom": -1.979, "structure_is_from": "the Materials Project"}], "energy_above_that_mixture_meV_per_atom": 45}, "notes_on_the_results": {"notes": ["Another structure of this formula, one from the Materials Project in space group Fm-3m, lies 92 meV per atom above the crystal.", "No moments survive from a start with parallel spins.", "The band gap is indirect, from a point near k = (0.6, −0.13, 0.13) to Γ. The least direct gap lies at Γ. Here k is in the reciprocal axes of the conventional cell."], "on_the_method": {"known_error": "On compounds with a large volume per atom in our tests, it missed measured formation enthalpies by 0.06 eV per atom and volumes by 1.7% on average. Its competing phases and elements may have used any of our builds. Put on one zero, their energies agreed within 0.13 meV per atom in nine of ten, but about one magnetic run in fifty ended in another state."}}, "run_times": {"relaxation_and_ground_state": ["The learned potential PET-MAD, first guess at the structure, which DFT may not use (10 atoms): 13 s on 4 vCPUs (AMD EPYC).", "r²SCAN+rVV10 single point, 2 runs (10 atoms): 8 s (16 k-points) and 9 s (3×3×3 k-mesh, spin-polarised) on 4 vCPUs.", "r²SCAN+rVV10 relaxation (10 atoms, 3×3×3 k-mesh, 6 steps): 16 s on 4 vCPUs (Intel Xeon).", "r²SCAN+rVV10 relaxation (10 atoms, 5×5×5 k-mesh, 2 steps): 5 s on 16 vCPUs (AMD EPYC).", "r²SCAN+rVV10 single point with band energies (10 atoms, 3×3×3 k-mesh, bands at 43 k-points): 6 s on 16 vCPUs (Intel Xeon).", "r²SCAN+rVV10 single point with band energies (10 atoms, 3×3×3 k-mesh, bands at 18 k-points): 9 s on 4 vCPUs (AMD EPYC).", "r²SCAN+rVV10+SOC single point with band energies (10 atoms, 16 k-points, bands at 10 k-points): 12 s on 16 vCPUs (AMD EPYC).", "Together these used 9.8 vCPU-minutes."]}}